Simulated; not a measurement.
{"formula": "FePt6Zn", "space_group": "P4/mmm", "property": "electric field gradients and quadrupole couplings", "method": {"name": "r²SCAN", "program": "dft", "known_error": "These runs use the DFT code's usual PAW data, as the ground state did."}, "notes": ["The gradients are for atoms at rest. Vzz is the tensor's principal value of largest size. A coupling is the size of eQVzz/h, for the isotope's tabulated quadrupole moment Q (Stone, IAEA, INDC(NDS)-0833, 2021). A site's number counts its element's sites in the structure's order.", "Spin–orbit coupling is left out, which can move the gradients at and beside Pt. In our tests it moved some heavy elements' by next to nothing, and Bi's in Bi₂Se₃ by over half.", "The gradients are those of the magnetic state, whose order, uneven filling of the orbitals or slight distortion can give a site a gradient or an asymmetry that the structure's symmetry forbids. Where it makes a site's atoms differ, the largest is given. An NQR line leaves out the hyperfine field of that order, which would split it.", "The remaining notes are on the crystal's structure and ground state.", "r²SCAN can give a metal moments that are too large, or that the real one lacks, and can choose the wrong order."], "caution": "Some of these results are doubtful; see the notes after them.", "values": {"sites": {"Fe": {"Vzz_1e21_V_per_m2": 1.07, "asymmetry": 0.0}, "Pt1": {"Vzz_1e21_V_per_m2": -6.76, "asymmetry": 0.0, "Vzz_axis": "along c"}, "Pt2": {"Vzz_1e21_V_per_m2": -7.17, "asymmetry": 0.0, "Vzz_axis": "along c"}, "Pt3": {"Vzz_1e21_V_per_m2": -8.25, "asymmetry": 0.0, "Vzz_axis": "at right angles to c"}, "Zn": {"Vzz_1e21_V_per_m2": 0.43, "asymmetry": 0.0, "isotope": "67Zn", "quadrupole_coupling_size_MHz": 1.26, "highest_NQR_line_MHz": 0.378}}}, "structure": {"cell": {"a": 3.895, "c": 7.759}, "sites": [["Fe", "1a", 0, 0, 0], ["Pt", "1c", 0.5, 0.5, 0], ["Pt", "1d", 0.5, 0.5, 0.5], ["Pt", "4i", 0, 0.5, 0.2468], ["Zn", "1b", 0, 0, 0.5]], "relaxed_in": "r²SCAN", "starting_structure": "a calculated one from the Open Quantum Materials Database"}, "ground_state": {"method": "r²SCAN", "program": "dft", "energy_above_hull_meV_per_atom": 0, "magnetic_order": "ferromagnetic"}, "notes_on_the_results": {"notes": ["By Löwdin's projections in the DFT code, Pt1's d orbitals hold 8.99 electrons, and dxy + dx²−y² − (dxz + dyz)/2 − dz² is +0.06, with z along the axis of Vzz; Pt2's d orbitals hold 9.08 electrons, and dxy + dx²−y² − (dxz + dyz)/2 − dz² is +0.12, with z along the axis of Vzz; Pt3's d orbitals hold 9.03 electrons, and dxy + dx²−y² − (dxz + dyz)/2 − dz² is +0.08, with z along the axis of Vzz. These counts move charge from anions to cations, so they compare only between sites with like neighbours, and to about 0.03 electron. A positive imbalance makes Vzz more positive, but uneven p orbitals, which aren't counted, often outweigh it.", "The gradient at Pt1, Pt2 and Pt3 is what is left of large parts that cancel.", "At Fe and Zn, a coarser mesh of k-points may change the gradient by up to a quarter, or by 0.04 × 10²¹ V/m² where it is small.", "We haven't compared a gradient at Pt1, Pt2 and Pt3 with measurement, so the known error doesn't cover it."]}, "run_times": {"this_property": ["r²SCAN single point with electric field gradients (8 atoms, 3,388 k-points, spin-polarised): 2.3 min on 16 vCPUs (Intel Xeon).", "r²SCAN single point with electric field gradients on a coarser k-mesh as a check (8 atoms, 1,536 k-points, spin-polarised): 1.8 min on 4 vCPUs (Intel Xeon).", "r²SCAN single point (8 atoms, 800 k-points, spin-polarised): 76 s on 4 vCPUs (AMD EPYC).", "Together these used 49 vCPU-minutes."]}}